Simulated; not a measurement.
{"formula": "Ni2NbSn", "space_group": "P6_3/mmc", "property": "electric field gradients and quadrupole couplings", "method": {"name": "r²SCAN", "program": "our DFT code", "known_error": "In our tests on 74 crystals, 83 quadrupole couplings of various elements lay typically 10% from the measured ones, and within 25% four times in five, though small ones can be far off."}, "notes": ["The gradients are for atoms at rest. Vzz is the tensor's principal value of largest size. A coupling is the size of eQVzz/h, for the isotope's tabulated quadrupole moment Q (Stone, IAEA, INDC(NDS)-0833, 2021).", "Spin–orbit coupling is left out, which can move the gradients at and beside Sn. In our tests it moved some heavy elements' by next to nothing, and Bi's in Bi₂Se₃ by over half.", "The gradient at Ni is less sure than the known error says. In our repeats of gradients over 0.3 × 10²¹ V/m² that passed our other checks, our DFT code's and VASP's sizes differed by over a quarter at 17 of 48 sites of Ni and 12 of 44 of Ir, against 4% of all others."], "caution": "Some of these results are doubtful; see the notes after them.", "values": {"sites": {"Ni": {"Vzz_1e21_V_per_m2": 0.01}, "Nb": {"Vzz_1e21_V_per_m2": -6.3, "asymmetry": 0.0, "Vzz_axis": "along c (towards a neighbouring Ni)", "isotope": "93Nb", "quadrupole_coupling_size_MHz": 48.7, "highest_NQR_line_MHz": 8.12}, "Sn": {"Vzz_1e21_V_per_m2": 12.9, "asymmetry": 0.0}}}, "structure": {"cell": {"a": 4.188, "c": 7.814}, "sites": [["Ni", "4f", "1/3", "2/3", 0.5941], ["Nb", "2c", "1/3", "2/3", 0.25], ["Sn", "2a", 0, 0, 0]], "relaxed_in": "r²SCAN", "starting_structure": "a calculated one from the Alexandria database"}, "ground_state": {"method": "r²SCAN", "program": "our DFT code", "energy_above_hull_meV_per_atom": 41, "magnetic_order": "none"}, "notes_on_the_results": {"notes": ["By Löwdin's projections, Nb's d orbitals hold 4.37 electrons, and dxy + dx²−y² − (dxz + dyz)/2 − dz² is −0.02, with z along the axis of Vzz. These counts move charge from anions to cations, so they compare only between sites with like neighbours, and to about 0.03 electron. A positive imbalance makes Vzz more positive, but uneven p orbitals, which aren't counted, often outweigh it.", "At Ni and Sn, a coarser mesh of k-points may change the gradient by up to a quarter, or by 0.04 × 10²¹ V/m² where it is small.", "At Ni the asymmetry comes out as 0.00, and 61Ni's coupling and highest NQR line as 0.037 and 0.019 MHz. Only Vzz is given as a value, and it shows only that the gradient is near zero, since in a metal so small a one may be mostly the k-mesh's noise.", "The remaining notes are on the crystal's structure and ground state.", "Learned potentials relaxed some other structures of this formula and put them higher, and DFT didn't calculate them, so one may still be lower."]}, "run_times": {"this_property": ["Our DFT code, r²SCAN single point with electric field gradients (8 atoms, 4,400 k-points): 19 s on 16 vCPUs (AMD EPYC).", "Our DFT code, r²SCAN single point with electric field gradients (8 atoms, 1,800 k-points): 23 s on 4 vCPUs (AMD EPYC).", "Our DFT code, r²SCAN single point (8 atoms, 1,008 k-points): 19 s on 4 vCPUs (AMD EPYC).", "Together these used 7.9 vCPU-minutes."]}}